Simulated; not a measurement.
{"formula": "K2NaIrF6", "space_group": "Fm-3m", "property": "effective masses", "method": {"name": "r²SCAN without spin–orbit coupling or phonons, as the bare bands' conductivity masses, averaged over each edge's carriers at 300 K", "program": "The DFT code and BoltzTraP2 26.3.1"}, "notes": ["The distance to the next band is the least at one k-point, among the states within 0.1 eV of the edge.", "Spin–orbit coupling on its heavy atoms can change the masses markedly.", "Spin–orbit coupling splits a degenerate valence top, and in our tests on nine cubic crystals made the holes' density-of-states mass 1.8 times lighter.", "The remaining notes are on the crystal's structure and ground state.", "In our tests on compounds of Rh, Ir, Pd, Pt or Au with oxygen or a halogen, the gap in r²SCAN was typically 30 to 50% narrower than HSE06's, which may itself be too wide.", "With spin–orbit coupling a gap in r²SCAN is usually too narrow, so it needn't be nearer the real one than the gap without."], "caution": "Some of these results are doubtful; see the notes after them.", "values": {"electron_mass_mₑ": 2.1, "electron_density_of_states_mass_mₑ": 4.0, "effective_density_of_conduction_states_at_300_K_per_cm3": 2e+20, "conduction_bottom_at": "X", "distance_to_the_next_conduction_band_eV": 0.36, "hole_mass_mₑ": 9.5, "hole_density_of_states_mass_mₑ": 28, "effective_density_of_valence_states_at_300_K_per_cm3": 3.8e+21, "valence_top_at": "X", "distance_to_the_next_valence_band_eV": 0.0}, "structure": {"cell": {"a": 8.38}, "sites": [["K", "8c", 0.25, 0.25, 0.25], ["Na", "4a", 0, 0, 0], ["Ir", "4b", 0.5, 0.5, 0.5], ["F", "24e", 0.2605, 0, 0]], "relaxed_in": "r²SCAN", "starting_structure": "a calculated one from the Materials Project"}, "ground_state": {"method": "r²SCAN", "program": "dft", "energy_above_hull_meV_per_atom": 0, "magnetic_order": "none"}, "notes_on_the_results": {"notes": ["Two bands meet at the valence top, to within 5 meV."], "on_the_method": {"known_error": "We have no test on bands as narrow as its holes', whose masses depend strongly on the functional, and whose real carriers often hop as small polarons."}}, "run_times": {"this_property": ["r²SCAN single point with band energies, 4 runs (10 atoms, 4×4×4 k-mesh): from 5 s (bands at 1 k-point) to 14 s (bands at 84 k-points) on 4 vCPUs (Intel Xeon), summing to 37 s.", "r²SCAN single point with band energies, 2 runs (10 atoms, 4×4×4 k-mesh, bands at 320 k-points): 8 to 11 s each on 16 vCPUs.", "BoltzTraP2, band interpolation and Boltzmann transport (10 atoms, 5 bands, 123 irreducible k-points): 8 s on 4 vCPUs (AMD EPYC).", "Together these used 8.1 vCPU-minutes."]}}